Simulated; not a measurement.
{"formula": "Sr2ZnIn", "space_group": "P4/mmm", "property": "plasma frequency and Fermi velocity", "method": {"name": "r²SCAN", "program": "The DFT code and BoltzTraP2 26.3.1", "known_error": "In our tests on 28 metals, its plasma frequencies missed the measured ones by 13% in the median and were mostly too high, most of all in the magnets Fe and FeSn, at 1.7 and 2.6 times the measured."}, "notes": ["BoltzTraP2 interpolated the bands from 1014 irreducible k-points. The sums over the Fermi surface are at 300 K, without spin–orbit coupling. The plasma frequency is Drude's, unscreened. All electrons are taken to have one mean free path λ, which isn't calculated. Correlations that make electrons heavier are left out."], "values": {"plasma_frequency_eV": 4.74, "rms_fermi_velocity_1e5_m_per_s": 6.4, "resistivity_times_mean_free_path_1e-16_ohm_m2": 15.7, "lowest_plasma_frequency_eV": 3.8, "highest_plasma_frequency_eV": 5.14, "resistivity_times_mean_free_path_along_best_axis_1e-16_ohm_m2": 14.1, "resistivity_times_mean_free_path_along_worst_axis_1e-16_ohm_m2": 20.6}, "structure": {"cell": {"a": 3.923, "c": 8.156}, "sites": [["Sr", "2g", 0, 0, 0.237], ["Zn", "1c", 0.5, 0.5, 0], ["In", "1d", 0.5, 0.5, 0.5]], "relaxed_in": "r²SCAN", "starting_structure": "a calculated one from the Alexandria database"}, "ground_state": {"method": "r²SCAN", "program": "dft", "energy_above_hull_meV_per_atom": 41, "magnetic_order": "none"}, "notes_on_the_results": {"notes": ["The plasma frequency is 5.14 eV in the ab plane and 3.80 along c, with a root mean square of 4.74. On their own k-mesh, these sums have 0.66 states per eV and atom at the Fermi level.", "The resistivity times λ is 14.1 × 10⁻¹⁶ Ω m² in the ab plane and 20.6 along c, with a harmonic mean of 15.7.", "The remaining notes are on the crystal's structure and ground state.", "The crystal's relaxation began in space group Pmmm with 4 atoms in the primitive cell, and ended within 0.03 Å of the higher symmetry of space group P4/mmm."]}, "run_times": {"this_property": ["r²SCAN single point with band energies, 6 runs (4 atoms, 384 k-points): from 14 s (bands at 72 k-points) to 21 s (bands at 320 k-points) on 4 vCPUs (Intel Xeon), summing to 1.8 min.", "r²SCAN single point with band energies (4 atoms, 384 k-points, bands at 1,014 k-points): 8 s on 16 vCPUs (Intel Xeon).", "BoltzTraP2, band interpolation and Boltzmann transport, 4 runs (4 atoms, 5 bands): from 13 s (72 irreducible k-points) to 20 s (1,014 irreducible k-points) on 4 vCPUs (AMD EPYC), summing to 63 s.", "Together these used 13 vCPU-minutes."]}}